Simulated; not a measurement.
{"formula": "Li2(BH4)(NH2)", "space_group": "R-3", "property": "band gap", "method": {"name": "HSE06, without phonons or spin–orbit coupling, but for the values that name the coupling", "program": "dft"}, "notes": ["HSE06's band edges were sought on its k-mesh, at points where the ground state's bands lie at or near their edges, and where its own levels pointed to a narrower gap. So a place that symmetry doesn't fix is usually taken from those bands, and is only rough.", "Coordinates of k are in the reciprocal axes of the conventional cell."], "structure": {"cell": {"a": 14.282, "c": 8.998}, "sites": [["Li", "18f", 0.0316, 0.1483, 0.0831], ["Li", "18f", 0.0455, 0.6045, 0.8872], ["B", "18f", 0.0094, 0.4198, 0.844], ["N", "18f", 0.0292, 0.1566, 0.8537], ["H", "18f", 0.0082, 0.7249, 0.8898], ["H", "18f", 0.0096, 0.5253, 0.2412], ["H", "18f", 0.0141, 0.7568, 0.4412], ["H", "18f", 0.0366, 0.1309, 0.7508], ["H", "18f", 0.0679, 0.4745, 0.946], ["H", "18f", 0.0892, 0.2357, 0.8526]], "relaxed_in": "r²SCAN", "starting_structure": "a calculated one from the Materials Project"}, "values": {"band_gap_eV": 5.65, "gap_type": "indirect, but nearly direct", "valence_top_at": "near k = (0.53, −0.47, 0.6)", "conduction_bottom_at": "Γ", "least_direct_gap_eV": 5.67, "least_direct_gap_at": "Γ", "band_gap_with_spin_orbit_eV": 5.65}, "ground_state": {"method": "r²SCAN", "program": "dft", "energy_above_hull_meV_per_atom": 17, "band_gap_eV": 4.8, "magnetic_order": "none"}, "notes_on_the_results": {"notes": ["Spin–orbit coupling doesn't change the gap in r²SCAN on this structure, and so is taken not to change HSE06's."], "on_the_method": {"known_error": "In our tests on crystals other than halides to which it gave 4 to 6 eV, HSE06 missed 14 measured band gaps by 0.4 eV on average, nearly always too narrow, and 28 edges of absorption by as much, either way."}}, "run_times": {"this_property": ["HSE06 single point with band energies (60 atoms, 3×3×3 k-mesh, bands at 4 k-points): 38 s on 16 vCPUs (AMD EPYC).", "r²SCAN+SOC single point with band energies (60 atoms, 3×3×3 k-mesh, with a search for the band edges over many further k-points): 12 s on 16 vCPUs (AMD EPYC).", "Together these used 13 vCPU-minutes.", "Of these, the runs added for a study of the band edges with spin–orbit coupling (methods run: r²SCAN+SOC) used 3.2 vCPU-minutes.", "A calculation may also rest on runs that weren't added for it."]}}